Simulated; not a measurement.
{"formula": "Ca3SbAs", "space_group": "Pmmn", "property": "dielectric response", "method": {"name": "r²SCAN perturbation theory for the field, and r²SCAN+rVV10 finite displacements for the vibrations, at 0 K", "program": "dft", "known_error": "In our tests against measurements, in r²SCAN, electronic permittivities of main-group and closed-shell compounds were typically 4% too high (65 crystals)."}, "notes": ["In our tests on crystals that have gaps under 1.5 eV and no Pb or Bi, the electronic permittivity was up to 40% off.", "The indices and the reflectance, at normal incidence, hold well below the gap and above the vibrations, and the polarisability is by Clausius and Mossotti's relation. A single permittivity is a mean over directions, and the single index and the reflectance follow from the mean electronic permittivity. The principal indices are listed lowest first, and the birefringence is their spread.", "Tensors have x along a and y in the plane of a and b, and a Born tensor is that of the atom at its site's listed position, with a row for each direction of the field. An element's sites are numbered in the structure's order.", "The listed frequencies are harmonic, at Γ and transverse, with each degenerate set given once, and a negative one is imaginary. Stability away from Γ wasn't calculated.", "The values leave out spin–orbit coupling.", "The remaining notes are on the crystal's structure and ground state.", "Without spin–orbit coupling, a narrow gap in r²SCAN+rVV10 of a compound of Sb, Te, Hg or Tl can be too wide as well as too narrow."], "caution": "Some of these results are doubtful; see the notes after them.", "structure": {"origin_choice": 2, "cell": {"a": 4.525, "b": 7.194, "c": 9.097}, "sites": [["Ca", "2a", 0.25, 0.25, 0.0707], ["Ca", "4e", 0.25, 0.0124, 0.6632], ["Sb", "2b", 0.25, 0.75, 0.1505], ["As", "2a", 0.25, 0.25, 0.3941]], "relaxed_in": "r²SCAN+rVV10", "starting_structure": "a calculated one from the Alexandria database"}, "values": {"static_permittivity": null, "electronic_permittivity": 8.39, "ionic_permittivity": null, "refractive_index": 2.9, "principal_refractive_indices": [2.855, 2.889, 2.946], "birefringence": 0.09, "reflectance_below_the_gap": 0.237, "electronic_polarisability_Å3_per_formula_unit": 25.1, "static_permittivity_tensor": null, "electronic_permittivity_tensor": [[8.15, 0, 0], [0, 8.35, 0], [0, 0, 8.68]], "born_charges_e": [{"site": "Ca1", "mean": 1.85, "tensor": [[1.41, 0, 0], [0, 2.26, 0], [0, 0, 1.87]]}, {"site": "Ca2", "mean": 2.26, "tensor": [[2.47, 0, 0], [0, 2.01, 0.27], [0, 0.15, 2.29]]}, {"site": "Sb", "mean": -3.06, "tensor": [[-3.35, 0, 0], [0, -2.97, 0], [0, 0, -2.87]]}, {"site": "As", "mean": -3.29, "tensor": [[-3.0, 0, 0], [0, -3.31, 0], [0, 0, -3.58]]}], "infrared_active_frequencies_cm-1": [-16, 92, 102, 113, 125, 182, 184, 185, 206, 224, 261], "permittivity_that_each_adds": null, "other_optical_frequencies_cm-1": [45, 78, 81, 90, 104, 124, 136, 142, 157, 160, 179, 182, 196, 204, 208, 247], "highest_polar_longitudinal_frequency_cm-1": 262}, "ground_state": {"method": "r²SCAN+rVV10", "program": "dft", "energy_above_hull_meV_per_atom": 6, "magnetic_order": "none"}, "notes_on_the_results": {"notes": ["The least direct gap is only 1.02 eV in r²SCAN+rVV10, whose gaps are usually too narrow, so the electronic permittivity and the figures that grow with it may be too large. In our tests r²SCAN's ε∞ was 7% above measurement in GaAs, but 29% in Cu₂O, whose band edge has d states.", "The static permittivity is too unsure to count as a result. A polar vibration, at 16i cm⁻¹, is too near zero to tell whether the crystal would distort, since for such a vibration a real frequency under 20 cm⁻¹ can't be told from an imaginary one. From the electrons and the real vibrations alone, the static permittivity would be 13.9 along a, 12.8 along b and 15.8 along c, with a mean of 14.2. That leaves out a polar vibration that came out imaginary or at zero, so a real crystal's value may be far higher for a field along that vibration's dipole.", "The lowest optical vibration's kinetic energy is 79% Ca and 21% Sb, and the highest one's 98% Ca.", "By site, the lowest vibration's kinetic energy is 74% Ca1 and 21% Sb.", "The structure's symmetry forbids piezoelectricity."]}, "run_times": {"this_property": ["r²SCAN+rVV10 finite-difference Γ-point phonons with their ground state, 2 runs (10 atoms): 69 s (90 k-points) and 4.9 min (320 k-points) on 16 vCPUs (Intel Xeon).", "r²SCAN DFPT permittivity and Born charges with their ground state (10 atoms, 90 k-points, further k-points of its own for the field's response): 42 s on 16 vCPUs (AMD EPYC).", "Together these used 1.8 vCPU-hours."]}}